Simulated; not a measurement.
{"formula": "Y2Rh3Ge", "space_group": "P6_3/mmc", "property": "Bader charges", "method": {"name": "r²SCAN, with Bader's analysis of the density", "program": "our DFT code", "known_error": "In our tests on over 100 crystals, our DFT code's and VASP's mean charges of an element differed by 0.01 e in the median, and by about 0.3 e at most, in perchlorates, where our DFT code's match a calculation with all the electrons."}, "notes": ["A Bader charge is not an oxidation state: in a salt it's usually smaller, and in an alloy it also counts how the atoms share the space.", "Our own script averages the atoms' charges, and gives any maximum of the density on a bond between two like atoms of a non-metal or metalloid to those atoms.", "Electrons between the atoms, as in an electride, count as an atom's unless the density has a maximum there."], "values": {"mean_charges_e": {"Y": 1.6, "Rh": -1.03, "Ge": -0.11}, "mean_basin_volumes_Å3": {"Y": 14.7, "Rh": 20.1, "Ge": 16.2}}, "structure": {"cell": {"a": 5.538, "c": 7.975}, "sites": [["Y", "4f", "1/3", "2/3", 0.0608], ["Rh", "6h", 0.8313, 0.6626, 0.25], ["Ge", "2a", 0, 0, 0]], "relaxed_in": "r²SCAN", "starting_structure": "a calculated one from the Alexandria database"}, "ground_state": {"method": "r²SCAN", "program": "our DFT code", "energy_above_hull_meV_per_atom": 27, "magnetic_order": "none"}, "notes_on_the_results": {"notes": ["The remaining notes are on the crystal's structure and ground state.", "The crystal lies 27 meV per atom above another structure of this formula, one from the Materials Project in space group R-3m."]}, "run_times": {"this_property": ["Our DFT code, r²SCAN single point with Bader charges (12 atoms, 567 k-points): 41 s on 4 vCPUs (Intel Xeon)."]}}